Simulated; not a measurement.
{"formula": "Ag4CdGe2S7", "space_group": "Cc", "property": "large polarons", "method": {"name": "r²SCAN, by Fröhlich's model and Feynman's solution of it, from the band masses, the Born charges and the vibrations at Γ", "program": "dft", "known_error": "In our tests on six simple semiconductors and halides, the electrons' coupling lay within 20% of the value that follows from measurements in five (listed by Devreese, arXiv:cond-mat/0004497) and was half of it in CuCl (whose measured phonon we took from memory), and holes, edges of d or f bands and compounds of Pb, Bi or Po weren't tested."}, "notes": ["Masses are in electron masses, at the polar phonons' energy from each band edge, and α is the Fröhlich coupling. The model leaves out short-range forces, which can trap a carrier whatever its α.", "Here k is in the reciprocal vectors of the cell that is given.", "The remaining notes are on the crystal's structure and ground state.", "r²SCAN puts Cu's and Ag's filled d levels too high, so such a compound's gap is typically 0.6 to 1.1 eV too narrow, and can close."], "caution": "Some of these results are doubtful; see the notes after them.", "structure": {"cell": {"a": 17.568, "b": 6.834, "c": 10.588, "beta": 93.36}, "sites": [["Ag", "4a", 0, 0.1178, 0], ["Ag", "4a", 0.0683, 0.2998, 0.3547], ["Ag", "4a", 0.2182, 0.3148, 0.0744], ["Ag", "4a", 0.2752, 0.1703, 0.4543], ["Cd", "4a", 0.4275, 0.1697, 0.1657], ["Ge", "4a", 0.138, 0.1799, 0.711], ["Ge", "4a", 0.349, 0.3279, 0.7849], ["S", "4a", 0.046, 0.3245, 0.8143], ["S", "4a", 0.1098, 0.1252, 0.1656], ["S", "4a", 0.1636, 0.3421, 0.5412], ["S", "4a", 0.2445, 0.1722, 0.8571], ["S", "4a", 0.3185, 0.3591, 0.2557], ["S", "4a", 0.3895, 0.1852, 0.6127], ["S", "4a", 0.4398, 0.2917, 0.9379]], "relaxed_in": "r²SCAN", "starting_structure": "a calculated one from the Materials Project"}, "values": {"electron_frohlich_coupling": 0.525, "electron_polaron_binding_meV": 13, "electron_polaron_mass_m_e": 0.19, "hole_frohlich_coupling": 1.54, "hole_polaron_binding_meV": 40, "hole_polaron_mass_m_e": 2.0, "mean_longitudinal_polar_phonon_meV": 26}, "ground_state": {"method": "r²SCAN", "program": "dft", "energy_above_hull_meV_per_atom": 4, "magnetic_order": "none"}, "notes_on_the_results": {"notes": ["ε∞ is 6.63 and ε₀ is 10.0, and 1/ε∞ − 1/ε₀, as a mean over directions, is 0.0511. The longitudinal polar modes that screen most lie between 8 and 52 meV. One mean stands for them only roughly.", "Electrons, at Γ: the conductivity mass is 0.18, and α uses ⟨√m⟩² = 0.17. Summed over the polar modes, α is 0.53, and with a mean phonon of 25 meV the length √(ħ/2mω) is 29.3 Å. The polaron is bound by 13.5 meV, and its mass is 0.19.", "Holes, at a point near k = (0, 0.55, 0): the conductivity mass is 1.4, and α uses ⟨√m⟩² = 1.5. Summed over the polar modes, α is 1.54, and with a mean phonon of 26 meV the length √(ħ/2mω) is 9.9 Å. The polaron is bound by 40.4 meV, and its mass is 2.0. With the band's anisotropy, the coupling adds to the polaron's mass, to first order, as α = 1.81 would in a round band. By direction and band, the masses run from about 0.92 to 6.6 or more, so one mass stands for them only roughly. Another valley at Γ, 0.08 eV further from the gap, is left out.", "Each band within 0.12 eV of an edge is calculated out to 0.4 Å⁻¹ from it, and interpolated smoothly between the calculated directions. The conductivity mass is from the carriers' mean squared speed in those bands, by Boltzmann's weights. Their kT is set to two fifths of the phonons' energy, so that a parabolic band's current would be carried at that energy.", "For the coupling and the range of masses, a band is taken as a parabola in each direction, which understates α and the polaron's mass where it flattens further out. Where it doesn't reach the phonons' energy, the parabola is fitted where it comes nearest to that, and is rough. In the coupling, a split-off band counts by its Boltzmann factor at 300 K, or is left out if it's over 0.04 eV away and flat in some direction. A polaron's mass is the conductivity mass times the factor that Feynman's whole solution gives for the ellipsoid that best fits its band.", "With so narrow a calculated gap, ε∞ and a light band's mass can be far off, and the polarons' values with them."]}, "run_times": {"this_property": ["r²SCAN DFPT Γ-point phonons, permittivity and Born charges with their ground state (28 atoms, 45 k-points, 144-point k-mesh for the density and further k-points of its own for the field's response): 17 min on 16 vCPUs (AMD EPYC).", "r²SCAN single point with band energies, 5 runs (28 atoms, 24 k-points): from 16 s (bands at 5 k-points) to 91 s (bands at 196 k-points) on 16 vCPUs (AMD EPYC), summing to 3.5 min.", "Together these used 5.6 vCPU-hours."]}}